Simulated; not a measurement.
{"formula": "Pu2HCl8", "space_group": "P-1", "property": "magnetic ground state among collinear orders", "method": {"name": "r²SCAN+U (U = 1 eV on Pu)", "program": "dft", "known_error": "Our tests don't give its error for the magnetic order of a compound of Np or Pu, and it can choose the wrong order, or give one to a crystal that really has none."}, "notes": ["The moments are spins alone, and a site's is that within a sphere whose radius is about 0.4 of its atom's shortest bond.", "A label such as Cl4 counts that element's sites, in the structure's order.", "The values with spin–orbit coupling rest on a further run, with no atom moved and the spins started along c. All the others leave it out. A small change in an actinide's spin doesn't show that the coupling matters little.", "The moments on plutonium are the spins alone, without the orbital moment, which opposes the spin and is usually as large or larger. The real moments on plutonium, and their order, may be quite different, or they may vanish."], "caution": "Some of these results are doubtful; see the notes after them.", "values": {"magnetic_order": "ferromagnetic", "kind_of_order_is_decided_in_this_method": false, "net_moment_μB_per_formula_unit": 9.0, "magnetisation_T": 0.35, "site_moments_μB": {"Pu": 4.33, "Cl4": -0.03, "Cl1": -0.04, "Cl3": -0.04}, "with_spin_orbit": {"sizes_of_spin_moments_μB": {"Pu": 4.16}, "net_spin_moment_μB_per_formula_unit": 8.71}, "without_it_on_the_same_k_points": {"sizes_of_spin_moments_μB": {"Pu": 4.33}, "net_spin_moment_μB_per_formula_unit": 9.0}}, "structure": {"cell": {"a": 6.958, "b": 7.124, "c": 7.294, "alpha": 69.49, "beta": 68.14, "gamma": 68.17}, "sites": [["Pu", "2i", 0.3089, 0.2945, 0.5639], ["H", "1a", 0, 0, 0], ["Cl", "2i", 0.0836, 0.4746, 0.2685], ["Cl", "2i", 0.2221, 0.0378, 0.9503], ["Cl", "2i", 0.2812, 0.967, 0.4748], ["Cl", "2i", 0.4571, 0.462, 0.7507]], "relaxed_in": "r²SCAN+U (U = 1 eV on Pu)", "starting_structure": "a calculated one from the Alexandria database"}, "ground_state": {"method": "r²SCAN+U", "program": "dft", "energy_above_hull_meV_per_atom": 26}, "notes_on_the_results": {"notes": ["By their coarse meshes of k-points, the list's energies can be several meV off.", "The crystal's relaxation moved far from the starting structure.", "The crystal's relaxation began in space group C2/m with 11 atoms in the primitive cell, and didn't keep that symmetry.", "The magnetic order is undecided, since the lowest states are too close to rank with confidence. One of them has opposed spins and no net moment, and the values are for another.", "This is the lowest state found from 21 collinear starts. The list's distances and energies, per Pu, are from rougher runs with fewer k-points, on the structure relaxed from parallel spins. With the full k-points, and relaxed only where that promised a gain, the best other state lies 0.2 meV per Pu higher. The list leaves out further states, from +1.4 up.", "The electrons with a U may settle in several states, and this is the lowest that a search found in this cell. The orbitals with a U have less symmetry than the starting structure, and the atoms were free to follow. An order of f orbitals can distort a crystal far more here than it really does."]}}